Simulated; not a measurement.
{"series": "surface segregation, as the strain changes (dopant: Se; crystal: Ge; face: (001)-2×1; cover: none; in a cell of four dimers)", "what_changes": "the strain", "about": "These values are gathered from the members' own records, and the series may have further members that aren't given here. A pair of members is compared in the methods that have both. The methods disagree on it if two put it in opposite orders, each by more than any stated margin, and it's otherwise too close to tell if one is within that margin. Signs are counted likewise. A percentage is null where the mean size is within the margin. Agreement between methods doesn't show that they're right.", "quantities": [{"quantity": "the segregation energy from a deep layer to the lowest site in the outermost layer of the atoms that it replaces, with any cover left in place, in eV", "methods_and_checks": ["Plane-wave PAW DFT on slabs in the DFT code, with no zero-point terms. The structures were relaxed with r²SCAN+rVV10, and any other method is a single point on those. This sort of step missed our check against measurements. Against 6 measured segregation enthalpies on Si(001) and Ge(001), r²SCAN+rVV10 was off by 0.29 eV on average (53% of their mean size), and too low in 4. On the same structures the error was 0.30 eV (53%) in HSE06-D3(BJ), 0.26 eV (47%) in rev-vdW-DF2, 0.28 eV (51%) in RPBE. Of 9 differences over 0.3 eV between those cases, r²SCAN+rVV10 had the right sign in 8, and was off by 0.39 eV (72%) on average. The references are all one laboratory's, from growth that may not have reached equilibrium, and no compound was checked. RPBE has no dispersion term, so can put a state that dispersion binds, as it does a large adsorbed molecule, far too high. The methods' agreement is therefore also counted without it. "], "members": [{"member": "strained by −3.0% in its plane", "note": "Its own record lists a doubt. The program warned of one of its states in HSE06-D3(BJ).", "r²SCAN+rVV10": -3.23, "HSE06-D3(BJ)": -3.46, "rev-vdW-DF2": -2.66, "RPBE": -2.71}, {"member": "none", "note": "Its own record lists a doubt. On a finer k-mesh, r²SCAN+rVV10 gives -3.0 eV.", "r²SCAN+rVV10": -2.94, "HSE06-D3(BJ)": -3.14, "rev-vdW-DF2": -2.5, "RPBE": -2.6}], "agreement": {"margin": 0.03, "all methods but RPBE": {"on_each_member's_sign": {"agree": 2, "disagree": 0}, "on_each_pair's_order": {"agree": 1, "disagree": 0}}, "all methods": {"on_each_member's_sign": {"agree": 2, "disagree": 0}, "on_each_pair's_order": {"agree": 1, "disagree": 0}}, "HSE06-D3(BJ) against r²SCAN+rVV10": {"on_each_member's_sign": {"agree": 2, "disagree": 0}, "on_each_pair's_order": {"agree": 1, "disagree": 0}, "mean_difference": -0.215, "mean_absolute_difference_as_percent_of_the_mean_size": 7.0, "mean_absolute_difference_in_changes_between_members_as_percent_of_their_mean_size": 10.3}, "rev-vdW-DF2 against r²SCAN+rVV10": {"on_each_member's_sign": {"agree": 2, "disagree": 0}, "on_each_pair's_order": {"agree": 1, "disagree": 0}, "mean_difference": 0.505, "mean_absolute_difference_as_percent_of_the_mean_size": 16.4, "mean_absolute_difference_in_changes_between_members_as_percent_of_their_mean_size": 44.8}, "RPBE against r²SCAN+rVV10": {"on_each_member's_sign": {"agree": 2, "disagree": 0}, "on_each_pair's_order": {"agree": 1, "disagree": 0}, "mean_difference": 0.43, "mean_absolute_difference_as_percent_of_the_mean_size": 13.9, "mean_absolute_difference_in_changes_between_members_as_percent_of_their_mean_size": 62.1}}}, {"quantity": "the segregation energy from a deep layer to the lowest site in the second outermost layer of the atoms that it replaces, with any cover left in place, in eV", "methods_and_checks": ["Plane-wave PAW DFT on slabs in the DFT code, with no zero-point terms. The structures were relaxed with r²SCAN+rVV10, and any other method is a single point on those. This sort of step missed our check against measurements. Against 6 measured segregation enthalpies on Si(001) and Ge(001), r²SCAN+rVV10 was off by 0.29 eV on average (53% of their mean size), and too low in 4. On the same structures the error was 0.30 eV (53%) in HSE06-D3(BJ), 0.26 eV (47%) in rev-vdW-DF2, 0.28 eV (51%) in RPBE. Of 9 differences over 0.3 eV between those cases, r²SCAN+rVV10 had the right sign in 8, and was off by 0.39 eV (72%) on average. The references are all one laboratory's, from growth that may not have reached equilibrium, and no compound was checked. RPBE has no dispersion term, so can put a state that dispersion binds, as it does a large adsorbed molecule, far too high. The methods' agreement is therefore also counted without it. "], "members": [{"member": "strained by −3.0% in its plane", "note": "Its own record lists a doubt. The program warned of one of its states in HSE06-D3(BJ).", "r²SCAN+rVV10": -1.73, "HSE06-D3(BJ)": -1.95, "rev-vdW-DF2": -1.52, "RPBE": -1.53}, {"member": "none", "note": "Its own record lists a doubt. On a finer k-mesh, r²SCAN+rVV10 gives -1.46 eV.", "r²SCAN+rVV10": -1.41, "HSE06-D3(BJ)": -1.57, "rev-vdW-DF2": -1.05, "RPBE": -1.13}], "agreement": {"margin": 0.03, "all methods but RPBE": {"on_each_member's_sign": {"agree": 2, "disagree": 0}, "on_each_pair's_order": {"agree": 1, "disagree": 0}}, "all methods": {"on_each_member's_sign": {"agree": 2, "disagree": 0}, "on_each_pair's_order": {"agree": 1, "disagree": 0}}, "HSE06-D3(BJ) against r²SCAN+rVV10": {"on_each_member's_sign": {"agree": 2, "disagree": 0}, "on_each_pair's_order": {"agree": 1, "disagree": 0}, "mean_difference": -0.19, "mean_absolute_difference_as_percent_of_the_mean_size": 12.1, "mean_absolute_difference_in_changes_between_members_as_percent_of_their_mean_size": 18.7}, "rev-vdW-DF2 against r²SCAN+rVV10": {"on_each_member's_sign": {"agree": 2, "disagree": 0}, "on_each_pair's_order": {"agree": 1, "disagree": 0}, "mean_difference": 0.285, "mean_absolute_difference_as_percent_of_the_mean_size": 18.2, "mean_absolute_difference_in_changes_between_members_as_percent_of_their_mean_size": 46.9}, "RPBE against r²SCAN+rVV10": {"on_each_member's_sign": {"agree": 2, "disagree": 0}, "on_each_pair's_order": {"agree": 1, "disagree": 0}, "mean_difference": 0.24, "mean_absolute_difference_as_percent_of_the_mean_size": 15.3, "mean_absolute_difference_in_changes_between_members_as_percent_of_their_mean_size": 25.0}}}]}